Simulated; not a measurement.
{"subject": "Diffusion of one Ni adatom on Au(100)", "series": ["Adatoms on Au(100), in which the adatom changes", "Ni adatoms on metals' fcc (100) faces, in which the substrate's metal changes"], "substrate": "The cell has Au₈₀ and one adatom, in 11.60 × 11.60 Å at 90°, and is 23.7 Å high. It was cut from the fcc crystal (a = 4.101 Å in r²SCAN+rVV10), with close-packed rows along x, and its lowest 32 atoms are held. The clean slab was relaxed in each semilocal method, also from one random shake, which found nothing lower by over 0.02 eV. No other reconstruction was tried, whatever the real face does.", "method": {"r²SCAN+rVV10": "Plane-wave PAW in the DFT code, with a cutoff of 510 eV (the middle of a smooth one), 3 × 3 k-points centred on Γ, Gaussian smearing of 0.15 eV extrapolated to zero, and a dipole correction. Spin is collinear, with a free moment. Each site and saddle is converged to 0.03 eV/Å on DFT's own forces, and each saddle's DFT curvature along its path is negative or nearly zero, unless a doubt says otherwise. Forces had an SCF tolerance of 1e-6 eV an atom, which is looser than the default. Each energy had the default, and the program's search for lower electronic states.", "PBEsol": "Converged in the same way at its own lattice constant (-0.4%), with a cutoff of 420 eV. Its points began at r²SCAN+rVV10's, and it had no search of its own for other sites or paths.", "RPBE": "Converged in the same way at its own lattice constant (+2.4%), with a cutoff of 420 eV. Its points began at r²SCAN+rVV10's, and it had no search of its own for other sites or paths.", "search": "The learned potential PET-OMat-S v1.0.0, corrected to this case's 16 r²SCAN+rVV10 points, proposed the structures. From 5 unlike places it found 1 site and traced 1 path between sites, and 2 exchanges with one surface atom, of which DFT followed the lowest if it came within about 0.6 eV of the hops. Every energy here is DFT's, but which sites a saddle joins, and the stability of each point in other directions, rest on that corrected potential.", "left_out": "The energies have no zero-point or thermal part, and no spin–orbit coupling. The cell is neutral, and the surface has no defects but those named."}, "known_errors": ["Against 87 measured barriers on flat faces, mostly of metals, r²SCAN+rVV10's median error is 26% (0.08 eV), more often too high than too low, which misses our mark of 20%. Between cases that share an adatom or a substrate and differ by over 0.1 eV, it has the right order in 169 of 186 pairs, with a mean error of 47% of the mean difference. The measurements have errors too, and those of different laboratories sometimes differ severalfold. On the 67 that all three have, the median errors are 25% in r²SCAN+rVV10, 26% in PBEsol and 19% in RPBE.", "Against 26 measured adsorption energies of metal atoms, nearly all on metals, r²SCAN+rVV10's median error is 26% (0.53 eV; always guessing the measured median gives 15%), and it binds too strongly in 21. That misses our mark of 10%.", "A harder search from other starts, begun on another potential, was made for 24 random cases of this sort. It changed none of 31 barriers by over 0.03 eV, and 2 more had a value in only one of the searches. Rearranged structures are only met by chance, and it met one over 0.1 eV below the usual search's lowest in 1 of those cases. In one its lowest site was 1.6 eV (20%) higher.", "In 15 random cases on flat metals, two more layers with a finer k-mesh and more vacuum changed barriers by a mean of 0.01 eV (2% of their mean size) and at most 0.03 eV, and adsorption energies by a mean of 0.04 eV (1% or less of their mean size) and at most 0.14 eV. In 1 case the larger cell gave no barrier. In one more the two cells' lowest sites were unlike structures, 2.8 eV apart.", "In 11 random cases on flat metals, a wider cell changed barriers by a mean of 0.01 eV (3% of their mean size) and at most 0.07 eV, and adsorption energies by a mean of 0.04 eV (1% of their mean size) and at most 0.11 eV. In one more the two cells' lowest sites were unlike structures, 1.1 eV apart."], "meanings": "An adsorption energy is from the clean slab and the free atom, and is negative where the atom binds. A barrier for hopping is the highest saddle on the lowest route that was found from the adatom's lowest site to a copy of it, less that site's energy. A structure counts as rearranged, and not as a site, if an atom of the slab has left its place, or if the adatom lies over 2 Å below where it would touch the slab from above (by covalent radii). In an exchange the adatom takes a surface atom's place, and that atom becomes the adatom. Its barrier also counts from the lowest site.", "energies_eV": {"barrier for hopping, in the easiest direction": {"r²SCAN+rVV10": 0.963, "PBEsol": 1.172, "RPBE": 0.94}, "barrier for exchange with a surface atom": {"r²SCAN+rVV10": 0.265, "PBEsol": 0.25, "RPBE": 0.121}, "adsorption energy": {"r²SCAN+rVV10": -3.691, "PBEsol": -4.232, "RPBE": -3.02}}, "agreement_between_methods": ["The barrier for hopping spans 0.232 eV among these 3 methods, or 23% of their mean size.", "The adsorption energy spans 1.212 eV among these 3 methods, or 33% of their mean size.", "Of the easiest hop and exchange, exchange is lower in r²SCAN+rVV10, PBEsol and RPBE.", "They agree on the sign of each energy that more than one of them gives."], "rates_per_second": {"about": "At 25, 100, 250 and 400 °C, for crossing one copy of that saddle from the site that its barrier counts from, by transition-state theory with no tunnelling or recrossing. Every method takes r²SCAN+rVV10's prefactors, which treat the adatom alone, on a held slab, as a quantum harmonic oscillator. The prefactors haven't been checked against measurements, and an error of 0.1 eV in a barrier changes a rate 49-fold at 25 °C and 5.6-fold at 400 °C.", "hopping, in the easiest direction": {"prefactor": "4.7e12, 4.6e12, 4.6e12, 4.6e12 (from vibrations of 4.5, 5.4 and 5.5 THz at the site, and 5.0 and 5.9 THz across the saddle)", "r²SCAN+rVV10": "2.5e-4, 4.6e-1, 2.4e3, 2.8e5", "PBEsol": "7.2e-8, 6.9e-4, 2.4e1, 7.7e3", "RPBE": "6.0e-4, 9.4e-1, 4.1e3, 4.2e5", "fastest_over_slowest": "8.3e3, 1.4e3, 1.7e2, 55"}, "exchange with a surface atom": {"prefactor": "4.7e12, 4.6e12, 4.6e12, 4.6e12 (assumed to be that for hopping in the easiest direction, so these rates may be tenfold off or more)", "note": "The barrier is under 3 kT from 250 °C in RPBE. The motion is then no longer by separate hops, and the rate is only a scale.", "r²SCAN+rVV10": "1.6e8, 1.2e9, 1.3e10, 4.8e10", "PBEsol": "2.8e8, 2.0e9, 1.8e10, 6.2e10", "RPBE": "4.2e10, 1.1e11, 3.1e11, 5.7e11", "fastest_over_slowest": "2.7e2, 88, 24, 12"}}, "routes_in_r²SCAN+rVV10": {"barrier for hopping, in the easiest direction": "Routes of this height span the whole plane. On the corrected potential one of them has 1 move, of 2.9 Å, and advances by (0.0, 2.9) Å.", "barrier for exchange with a surface atom": "On the corrected potential the Au atom that is pushed out ends 3.8 Å from where the adatom was."}, "sites_and_saddles_in_r²SCAN+rVV10": {"lowest site": {"place": "a fourfold hollow", "nearest_neighbours_A": "2 Au at 2.49, 2 Au at 2.50", "height_over_the_clean_slab's_outermost_atom_A": 1.2, "most_displaced_atom_of_the_slab": "Au, by 0.18 Å", "adatom's_Bader_charge_e": 0.4, "adatom's_Hirshfeld_moment_muB": 1.04, "cell's_moment_muB": 1.01, "change_in_the_work_function_eV": -0.16, "atoms_around_the_adatom_A": "Ni 0.00 0.00 0.00; Au -1.56 -1.56 -1.16; Au 1.56 1.56 -1.16; Au 1.57 -1.57 -1.15; Au -1.57 1.57 -1.15; Au 0.00 0.00 -3.10"}, "saddle of the hop": {"energy_over_the_lowest_site_eV": 0.963, "place": "a bridge", "nearest_neighbours_A": "2 Au at 2.43", "height_over_the_clean_slab's_outermost_atom_A": 1.8, "most_displaced_atom_of_the_slab": "Au, by 0.18 Å", "adatom's_Bader_charge_e": 0.4, "adatom's_Hirshfeld_moment_muB": 1.23, "cell's_moment_muB": 1.19, "change_in_the_work_function_eV": -0.38, "adatom's_rough_share_of_the_motion_along_the_path": 0.92, "atoms_around_the_adatom_A": "Ni 0.00 0.00 0.00; Au -1.63 0.00 -1.80; Au 1.63 0.00 -1.80; Au 1.44 2.88 -1.77; Au -1.44 -2.88 -1.77; Au 1.45 -2.88 -1.77; Au -1.45 2.88 -1.77; Au 0.00 -1.43 -3.82; Au 0.00 1.43 -3.82"}, "saddle of the exchange": {"energy_over_the_lowest_site_eV": 0.265, "nearest_neighbours_A": "1 Au at 2.44, 2 Au at 2.47, 1 Au at 2.58, 1 Au at 2.70", "height_over_the_clean_slab's_outermost_atom_A": 0.49, "most_displaced_atom_of_the_slab": "Au, by 1.40 Å, with its neighbours 1 Ni at 2.44, 2 Au at 2.63, 1 Au at 2.91, 1 Au at 2.98 Å", "adatom's_Bader_charge_e": 0.44, "adatom's_Hirshfeld_moment_muB": 1.03, "cell's_moment_muB": 0.99, "change_in_the_work_function_eV": -0.02, "adatom's_rough_share_of_the_motion_along_the_path": 0.49, "atoms_around_the_adatom_A": "Ni 0.00 0.00 0.00; Au -1.71 -1.71 0.32; Au -1.10 2.16 -0.45; Au 2.17 -1.10 -0.45; Au 0.48 0.48 -2.49; Au 1.88 1.88 -0.47; Au 0.53 -2.35 -2.42; Au -2.35 0.53 -2.42; Au -2.31 -2.31 -2.46; Au -4.02 -0.72 -0.45; Au -0.72 -4.03 -0.45"}, "end of the exchange": {"nearest_neighbours_A": "1 Au at 2.51, 1 Au at 2.61, 2 Au at 2.67, 1 Au at 2.71, 2 Au at 2.75", "height_over_the_clean_slab's_outermost_atom_A": -0.29, "most_displaced_atom_of_the_slab": "Au, by 2.24 Å, with its neighbours 1 Ni at 2.51, 2 Au at 2.68, 1 Au at 2.78 Å", "place": "in the place of the atom that it pushed out", "adatom's_Bader_charge_e": 0.44, "adatom's_Hirshfeld_moment_muB": 0.85, "cell's_moment_muB": 0.76, "change_in_the_work_function_eV": -0.06, "atoms_around_the_adatom_A": "Ni 0.00 0.00 0.00; Au -1.32 -1.32 1.68; Au 1.36 1.36 -1.77; Au 1.33 -1.54 -1.72; Au -1.54 1.33 -1.72; Au -1.52 -1.52 -1.66; Au -0.08 2.74 0.26; Au 2.74 -0.08 0.26; Au -3.16 0.07 0.31; Au 0.07 -3.16 0.31; Au -0.09 -0.09 -3.80; Au 2.81 2.81 0.28; Au -2.99 2.88 0.29; Au 2.88 -2.99 0.29"}}, "clean_surface": {"work_function_eV": {"r²SCAN+rVV10": 5.12, "PBEsol": 5.16, "RPBE": 4.89}, "top_layer's_d_band_centre_from_the_Fermi_level_eV": {"r²SCAN+rVV10": {"Au": -3.55}}}, "free_atom": {"moment_muB": {"r²SCAN+rVV10": 2.0, "PBEsol": 2.0, "RPBE": 2.0}}, "run_times": ["r²SCAN+rVV10 relaxation of a bulk metal in the DFT code (1 atoms): 8 s on 8 vCPUs (AMD EPYC).", "r²SCAN+rVV10 relaxation of a clean slab (80 atoms): 464 s on 16 vCPUs (AMD EPYC).", "search for sites and paths on the learned potential PET-OMat-S v1.0.0 (81 atoms): 116 s on 8 vCPUs (AMD EPYC).", "r²SCAN+rVV10 single points that steer the search in the DFT code, 5 runs (81 atoms): 24 to 51 s each on one H100.", "search for sites and paths on the learned potential PET-OMat-S v1.0.0, corrected to the DFT points so far, 3 runs (81 atoms): 92 to 147 s each on 8 vCPUs (AMD EPYC, Intel Xeon).", "r²SCAN+rVV10 points that settle a minimum, and its search for lower states, in the DFT code, 2 runs (81 atoms): 59 to 186 s each on one H100.", "r²SCAN+rVV10 points that settle a saddle, and its search for lower states, in the DFT code, 2 runs (81 atoms): 61 to 90 s each on one H100.", "r²SCAN+rVV10 single point of a clean slab, with the search for lower states, in the DFT code (80 atoms): 1,229 s on 16 vCPUs (AMD EPYC 9755).", "r²SCAN+rVV10 states of a free atom in the DFT code (1 atoms): 150 s on 8 vCPUs (AMD EPYC).", "r²SCAN+rVV10 single points for the adatom's vibrations in the DFT code, 2 runs (81 atoms): 86 to 119 s each on one H100.", "PBEsol relaxation of a bulk metal in the DFT code (1 atoms): 7 s on 8 vCPUs (AMD EPYC).", "PBEsol relaxation of a clean slab, 2 runs (80 atoms): 29 to 380 s each on 16 vCPUs (AMD EPYC, Intel Xeon).", "PBEsol single point of a clean slab, with the search for lower states, in the DFT code (80 atoms): 315 s on 16 vCPUs (Intel Xeon).", "PBEsol states of a free atom in the DFT code (1 atoms): 58 s on 8 vCPUs (AMD EPYC).", "PBEsol points that settle a minimum, and its search for lower states, in the DFT code (81 atoms): 31 s on one H100.", "PBEsol points that settle a saddle, and its search for lower states, in the DFT code, 2 runs (81 atoms): 37 to 55 s each on one H100.", "RPBE relaxation of a bulk metal in the DFT code (1 atoms): 7 s on 8 vCPUs (AMD EPYC).", "RPBE relaxation of a clean slab, 2 runs (80 atoms): 28 to 1,158 s each on 16 vCPUs (AMD EPYC, Intel Xeon).", "RPBE single point of a clean slab, with the search for lower states, in the DFT code (80 atoms): 595 s on 16 vCPUs (Intel Xeon).", "RPBE states of a free atom in the DFT code (1 atoms): 18 s on 8 vCPUs (AMD EPYC).", "RPBE points that settle a minimum, and its search for lower states, in the DFT code (81 atoms): 34 s on one H100.", "RPBE points that settle a saddle, and its search for lower states, in the DFT code, 2 runs (81 atoms): 54 to 63 s each on one H100."]}